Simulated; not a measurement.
{"formula": "HfZr3Bi2", "space_group": "Cmmm", "property": "electric field gradients and quadrupole couplings", "method": {"name": "r²SCAN", "program": "dft", "known_error": "In our tests on 74 crystals, 83 quadrupole couplings of various elements lay typically 10% from the measured ones, and within 25% four times in five, though small ones can be far off."}, "notes": ["The gradients are for atoms at rest. Vzz is the tensor's principal value of largest size. A coupling is the size of eQVzz/h, for the isotope's tabulated quadrupole moment Q (Stone, IAEA, INDC(NDS)-0833, 2021, and for Bi arXiv:2503.19488). A site's number counts its element's sites in the structure's order. The gradients are calculated with harder PAW data than usual, which can change the gradients at elements other than Bi by about a tenth.", "Spin–orbit coupling is left out, which can move the gradients at and beside Hf and Bi. In our tests it moved some heavy elements' by next to nothing, and Bi's in Bi₂Se₃ by over half."], "caution": "Some of these results are doubtful; see the notes after them.", "values": {"sites": {"Hf": {"Vzz_1e21_V_per_m2": -17.7, "asymmetry": 0.09, "isotope": "177Hf", "quadrupole_coupling_size_MHz": 1445, "highest_NQR_line_MHz": 309}, "Zr1": {"Vzz_1e21_V_per_m2": -9.98, "asymmetry": 0.39, "isotope": "91Zr", "quadrupole_coupling_size_MHz": 42.5, "highest_NQR_line_MHz": 12.4}, "Zr2": {"Vzz_1e21_V_per_m2": -6.05, "asymmetry": 0.89, "isotope": "91Zr", "quadrupole_coupling_size_MHz": 25.7, "highest_NQR_line_MHz": 6.93}, "Bi": {"Vzz_1e21_V_per_m2": 21.4, "asymmetry": 0.82, "Vzz_axis": "along a", "isotope": "209Bi", "quadrupole_coupling_size_MHz": 218, "highest_NQR_line_MHz": 34.3}}}, "structure": {"cell": {"a": 4.82, "b": 14.298, "c": 4.032}, "sites": [["Hf", "2a", 0, 0, 0], ["Zr", "2c", 0.5, 0, 0.5], ["Zr", "4j", 0, 0.1736, 0.5], ["Bi", "4i", 0, 0.3441, 0]], "relaxed_in": "r²SCAN", "starting_structure": "a calculated one from the Alexandria database"}, "ground_state": {"method": "r²SCAN", "program": "dft", "energy_above_hull_meV_per_atom": 84, "magnetic_order": "none"}, "notes_on_the_results": {"notes": ["By Löwdin's projections, Bi's p orbital along the axis of Vzz holds 1.18 electrons, and the two across it 1.22 each on average. These counts move charge from anions to cations, so they compare only between sites with like neighbours, and to about 0.03 electron. In our tests an imbalance of under 0.2 electron followed the gradient poorly.", "At Hf, Zr1 and Zr2, a coarser mesh of k-points may change the gradient by up to a quarter, or by 0.04 × 10²¹ V/m² where it is small.", "Where the asymmetry is near 1, Vzz's sign and axis say little."]}, "run_times": {"this_property": ["r²SCAN single point with electric field gradients (6 atoms, 2,688 k-points, 800 eV cutoff): 44 s on 16 vCPUs (AMD EPYC).", "r²SCAN single point with electric field gradients (6 atoms, 1,350 k-points, 800 eV cutoff): 89 s on 4 vCPUs (AMD EPYC).", "r²SCAN single point (6 atoms, 660 k-points): 26 s on 4 vCPUs (AMD EPYC).", "Together these used 19 vCPU-minutes."]}}